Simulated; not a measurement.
{"formula": "Na3Ni2CoO6", "space_group": "C2/m", "property": "effective masses", "method": {"name": "r²SCAN+U without spin–orbit coupling or phonons, as the bare bands' conductivity masses, averaged over each edge's carriers at 300 K", "program": "The DFT code and BoltzTraP2 26.3.1", "known_error": "Our tests don't cover masses that fail their checks, or that are from a gap under 0.1 eV."}, "notes": ["Values are capped at 50 mₑ. A heavier mass is only rough, and the interpolation's noise can make it far too light.", "These masses can depend strongly on the U, and with the same U two codes differed by a quarter in one of our tests. Real carriers in such a crystal may hop as small polarons, which are left out.", "The remaining notes are on the crystal's structure and ground state.", "In our tests on oxides, the gap in r²SCAN with a U missed measured ones by 0.5 eV on average, and was about as often too wide as too narrow.", "r²SCAN+U can choose the wrong magnetic order, or give one to a crystal that really has none."], "caution": "Some of these results are doubtful; see the notes after them.", "values": {"electron_mass_mₑ": null, "hole_mass_mₑ": null}, "structure": {"cell": {"a": 5.202, "b": 8.719, "c": 5.513, "beta": 108.95}, "sites": [["Na", "2a", 0, 0, 0], ["Na", "4g", 0, 0.3312, 0], ["Ni", "4h", 0, 0.1674, 0.5], ["Co", "2d", 0, 0.5, 0.5], ["O", "4i", 0.2448, 0, 0.6921], ["O", "8j", 0.2177, 0.3425, 0.6979]], "relaxed_in": "r²SCAN+U (U = 2.4 eV on Ni and 2.3 eV on Co)", "starting_structure": "a calculated one from the Alexandria database"}, "ground_state": {"method": "r²SCAN+U", "program": "dft", "energy_above_hull_meV_per_atom": 34, "magnetic_order": "antiferromagnetic", "kind_of_order_is_decided_in_this_method": false}, "notes_on_the_results": {"notes": ["Carrier masses, by BoltzTraP2 on the DFT code's bands in r²SCAN+U without spin–orbit coupling, whose gap is 0.10 eV. They are averaged over the carriers in all of a band edge's valleys at 300 K, with one relaxation time. The figures in these notes are only a guide, and aren't given as values.", "Electrons: 0.67 mₑ along b, 35.9 at 6° from a and 150 at 6° from the normal to the ab plane, with a harmonic mean of 1.96. Their density-of-states mass, with all bands and valleys, is 7.98 mₑ. At the edge's own wavevector, the next band of its spin lies 1.03 eV higher. Among the states within 0.1 eV of the edge, that vertical distance falls to about 0.87 eV.", "Holes: 1.10 mₑ along b, 8.27 at 15° from a and 10.5 at 15° from the normal to the ab plane, with a harmonic mean of 2.67. Their density-of-states mass, with all bands and valleys, is 10.8 mₑ. At the edge's own wavevector, the next band of its spin lies 0.27 eV lower. Among the states within 0.1 eV of the edge, that vertical distance falls to about 0.13 eV.", "The magnetic cell is twice as large as the crystal's primitive cell. That folds the bands, so the next band can be the same one, brought from another wavevector.", "With a gap under 0.1 eV the masses are unsure, since a slight error in the levels could close it, or change a light mass greatly.", "The remaining notes are on the crystal's structure and ground state.", "Another structure of this formula, one built by analogy with a form of Na₃Ni₂RhO₆, in space group C2/m, which starts out like the crystal and relaxes to a lower minimum that is 2% smaller in volume, lies 23 meV per atom below the crystal.", "The magnetic order is undecided, since the lowest states are too close to rank with confidence."]}, "run_times": {"this_property": ["r²SCAN+U single point with band energies, 7 runs (24 atoms, 384 k-points, spin-polarised): from 35 s (bands at 43 k-points) to 2.0 min (bands at 320 k-points) on 16 vCPUs, summing to 8.1 min.", "BoltzTraP2, band interpolation and Boltzmann transport (24 atoms, 6 bands, 622 irreducible k-points): 38 s on 4 vCPUs (Intel Xeon).", "Together these used 2.2 vCPU-hours."]}}